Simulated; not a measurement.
{"formula": "Na2Mn(SO4)2·2H2O", "space_group": "P2_1/c", "property": "effective masses", "method": {"name": "r²SCAN+U without spin–orbit coupling or phonons, as the bare bands' conductivity masses, averaged over each edge's carriers at 300 K", "program": "The DFT code and BoltzTraP2 26.3.1"}, "notes": ["A carrier's mass is the harmonic mean over directions.", "The distance to the next band is the least at one k-point, among the states within 0.1 eV of the edge.", "The moments are held in their order, which a real crystal may have lost at 300 K. Another order, even of nearly the same energy, can halve or double a heavy mass.", "Values are capped at 50 mₑ. A heavier mass is only rough, and the interpolation's noise can make it far too light.", "These masses can depend strongly on the U, and with the same U two codes differed by a quarter in one of our tests. Real carriers in such a crystal may hop as small polarons, which are left out.", "The remaining notes are on the crystal's structure and ground state.", "In our tests on oxides of divalent Mn or Ni, the gap in r²SCAN with a U was mostly too narrow, by up to 1.8 eV.", "r²SCAN+U can choose the wrong magnetic order, or give one to a crystal that really has none."], "caution": "Some of these results are doubtful; see the notes after them.", "structure": {"cell": {"a": 5.768, "b": 12.93, "c": 5.507, "beta": 106.35}, "sites": [["Na", "4e", 0.421, 0.119, 0.7438], ["Mn", "2a", 0, 0, 0], ["H", "4e", 0.0924, 0.2071, -0.0041], ["H", "4e", 0.3195, 0.1571, 0.1842], ["S", "4e", 0.2302, 0.6177, 0.074], ["O", "4e", 0.006, 0.1685, 0.4848], ["O", "4e", 0.1906, 0.1436, 0.0269], ["O", "4e", 0.2368, 0.5421, 0.8702], ["O", "4e", 0.2776, 0.5596, 0.318], ["O", "4e", 0.4277, 0.693, 0.0912]], "relaxed_in": "r²SCAN+U (U = 1.7 eV on Mn)", "starting_structure": "a measured one from the Crystallography Open Database"}, "values": {"electron_mass_mₑ": 0.54, "electron_masses_by_direction_mₑ": {"at 3° from c": 0.5, "along b": 0.54, "at 3° from the normal to the bc plane": 0.58}, "electron_density_of_states_mass_mₑ": 0.53, "effective_density_of_conduction_states_at_300_K_per_cm3": 9.7e+18, "distance_to_the_next_conduction_band_of_its_spin_eV": 0.35, "hole_mass_mₑ": 28, "hole_masses_by_direction_mₑ": {"along b": 17, "along a": 24, "normal to the ab plane": "over 50"}, "hole_density_of_states_mass_mₑ": 11, "effective_density_of_valence_states_at_300_K_per_cm3": 9.3e+20, "distance_to_the_next_valence_band_of_its_spin_eV": 0.0}, "ground_state": {"method": "r²SCAN+U", "program": "dft", "energy_above_hull_meV_per_atom": 0, "magnetic_order": "antiferromagnetic"}, "notes_on_the_results": {"notes": ["Holes: 16.6 mₑ along b, 23.8 along a and 180 normal to the ab plane, with a harmonic mean of 27.8. Their density-of-states mass, with all bands and valleys, is 11.1 mₑ. At the edge's own wavevector, the next band of its spin lies 0.08 eV lower. Among the states within 0.1 eV of the edge, that vertical distance falls to zero.", "The magnetic cell is twice as large as the crystal's primitive cell. That folds the bands, so the next band can be the same one, brought from another wavevector.", "The interpolation failed our checks on a uniform k-mesh of 72 points, so these masses are from one of 216, with any finer points near the band edges."], "on_the_method": {"known_error": "We have no test on magnets or on bands as narrow as its holes', whose masses depend strongly on the functional and the U, and whose real carriers often hop as small polarons."}}, "run_times": {"this_property": ["r²SCAN+U single point with band energies, 19 runs (76 atoms, 56 k-points, spin-polarised): from 70 s (bands at 1 k-point) to 12 min (bands at 160 k-points) on 16 vCPUs, summing to 1.8 h.", "BoltzTraP2, band interpolation and Boltzmann transport (76 atoms, 16 bands, 249 irreducible k-points): 6 s on 4 vCPUs (Intel Xeon).", "BoltzTraP2, band interpolation and Boltzmann transport (76 atoms, 16 bands, 724 irreducible k-points): 50 s on 32 vCPUs (AMD EPYC).", "Together these used 30 vCPU-hours."]}}